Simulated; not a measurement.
{"material": "amorphous Si₃N₄", "defect": "P in place of Si", "method": "These results are calculated by density functional theory, in the hybrid HSE06 unless a key names another functional. The film is modelled by 6 periodic cells, with no surface, which were chosen from 32 for a low energy, a wide gap and few dangling bonds. First learned NEP potentials quenched them from the melt at about 20 K/ps and a chosen density, with springs against gas molecules, and the learned PET-MAD-S 1.6 annealed those. r²SCAN then aged each by keeping whichever of over 100 local disturbances lowered it, and r²SCAN+rVV10 relaxed it to zero stress. Plain r²SCAN then relaxed its atoms once more. Each site is a random Si atom of a cell. The film only relaxes about the defect, and isn't melted or annealed with it, so an impurity that was there during growth may be bonded otherwise. Our plane-wave PAW DFT code relaxed each charge at fixed volume and spin, first in r²SCAN (500 eV) from distorted starts and from the neighbouring charges' structures, and then in HSE06 (450 eV) from the best of those, at Γ. Spin–orbit coupling and zero-point motion are left out. Charged cells have Kumagai and Oba's correction, and vertical levels that of Gake et al., both in our own code, with the film's dielectric constants from perturbation theory in r²SCAN, at Γ in one to three of its cells.", "known_error": "In our tests, mostly on vacancies, H and main-group guests in oxides and nitrides, a site's thermodynamic level in HSE06 moved by 0.05 eV in VASP at the same structures (root mean square), by 0.2 in a cell four times as large, and by 0.2 with 60% more starts, which moved a mean of six sites by 0.1. Most hardly moved, and a few by 1 eV or more. Those starts moved HSE06's vertical levels by 0.4 eV, and formation energies in both HSE06 and r²SCAN by 0.2, apart from two sites in Si₃N₄. Where we compared them, HSE06's gaps of such cells lay from about 1.5 eV under measured ones (SiO₂ and AlN) to about 1 over (Nb₂O₅), so whether a level near an edge is in a real film's gap isn't settled.", "check_against_measurements": "We found no measured level of an identified defect in an amorphous nitride. In HSE06, eleven vertical levels in amorphous oxides were 0.9 eV from measured absorption, photoemission and detrapping energies (root mean square), which misses our bar of 0.6, though an absorption also has the attraction that these leave out. The error in a change was 1.2 eV, against 2.1 for predicting none. HSE06's thermodynamic levels in two silicate glasses failed against redox potentials in melts: under 80% of pairs were in order, and changes were worse than predicting none. A melt compensates each charge and these cells don't, and the errors follow the defect's charge, by about 1 eV for each unit.", "definitions": "A level is the Fermi level at which two relaxed charges are equal in energy, whatever barrier lies between them. A vertical level keeps the atoms of its first charge, and has no attraction between electron and hole. Each method's edges are its own highest filled and lowest empty levels of the same cell with nothing added. They can be tail states, and they and the film's own traps can lie on the miscoordinated atoms that a fast quench leaves. U is the level at which a charge gains an electron less that at which it loses one. It is given only at sites where every carrier is on or beside the defect, and the spin on the P changes in both steps with no bond between anions made or broken, so its mean needn't be the difference of the mean levels. A carrier counts as spread if under about half of it lies in a sphere of 15 atoms' volume. So small a cell can't hold a shallow, hydrogen-like state. A state with no unpaired electron is spin-restricted. Each method has its own state of each charge, which is the lowest that it found, except that one with a spread carrier has to be 0.7 eV lower to count, and one with a carrier trapped elsewhere 0.5 eV. Charges that weren't tried can be lower, as the film itself can trap further carriers. A bond is any contact within 0.45 Å of the covalent radii's sum that no third atom bridges at over 80°. Formation energies have the Fermi level at the method's own valence edge, and exchange atoms with black P and Si. They leave out what the glass itself gained, where undoing the defect shows a gain. If the P held all the change, its formal valence would be the charge plus 4. An atom's spin or share is that in its Voronoi cell.", "charges_tried": ["+1", "0", "−1"], "site": "6 of 6", "place_angstrom": [1.88, 3.47, 0.88], "bonds_of_the_Si_that_was_there_in_r2scan": "N at 1.74, N at 1.78, N at 1.80, N at 1.82 Å", "the_host_cells_atoms_by_number_of_bonds_in_r2scan": {"N": {"2": 1, "3": 60, "4": 3}, "Si": {"4": 46, "5": 2}}, "structure_before_relaxing_made_from_the_r2scan_host": {"lattice_angstrom": [[10.866, -0.088, 0.295], [-0.088, 10.494, 0.04], [0.295, 0.04, 10.724]], "positions_angstrom": {"N1": [0.56, 8.47, 8.02], "N2": [6.77, 1.31, 4.65], "N3": [5.46, 4.02, 6.15], "N4": [11.08, 0.32, 6.67], "N5": [6.6, 5.44, 7.87], "N6": [0.58, 2.93, 6.94], "N7": [1.44, 10.17, 0.39], "N8": [7.88, 6.0, 10.3], "N9": [8.5, 2.17, 2.71], "N10": [9.16, 0.1, 4.57], "N11": [7.4, 5.54, 5.11], "N12": [8.8, 4.0, 6.97], "N13": [10.14, 1.67, 0.5], "N14": [2.56, 9.46, 6.2], "N15": [0.53, 8.18, 5.36], "N16": [10.78, 8.97, 2.85], "N17": [2.85, 3.93, 5.92], "N18": [7.27, 5.29, 2.46], "N19": [3.77, 9.6, 8.88], "N20": [6.74, 8.08, 8.52], "N21": [9.9, 2.83, 4.82], "N22": [2.49, 5.02, 10.79], "N23": [3.82, 8.86, 0.98], "N24": [2.73, 0.16, 2.77], "N25": [8.17, 10.1, 2.03], "N26": [4.64, 6.51, 2.17], "N27": [5.17, 9.72, 3.69], "N28": [9.37, 2.07, 8.68], "N29": [5.74, 4.02, 1.01], "N30": [5.74, 1.39, 2.04], "N31": [5.2, 10.49, 7.02], "N32": [3.22, 2.82, 1.86], "N33": [2.08, 2.42, 10.16], "N34": [2.97, 1.57, 7.5], "N35": [4.16, 4.04, 8.75], "N36": [0.48, 3.46, 2.01], "N37": [10.99, 0.88, 2.86], "N38": [0.36, 0.39, 8.91], "N39": [8.87, 3.8, 0.54], "N40": [10.94, 6.4, 10.22], "N41": [3.0, 8.14, 3.52], "N42": [2.31, 6.0, 8.01], "N43": [2.71, 6.46, 5.18], "N44": [4.73, 4.79, 3.91], "N45": [5.19, 7.09, 4.96], "N46": [8.89, 6.88, 6.83], "N47": [2.33, 7.55, 10.11], "N48": [9.02, 7.32, 1.6], "N49": [9.65, 6.61, 4.09], "N50": [7.03, 9.1, 5.88], "N51": [7.68, 1.71, 10.8], "N52": [6.64, 2.66, 8.36], "N53": [9.05, 9.47, 7.54], "N54": [0.88, 6.53, 1.98], "N55": [0.31, 5.39, 5.89], "N56": [9.08, 8.6, 9.98], "N57": [6.46, 8.27, 0.68], "N58": [6.57, 10.36, 9.38], "N59": [4.82, 1.87, 10.21], "N60": [4.96, 6.52, 9.99], "N61": [7.26, 7.85, 3.43], "N62": [4.25, 1.96, 4.33], "N63": [1.7, 2.18, 4.42], "N64": [8.2, 1.24, 6.52], "Si65": [0.89, 9.34, 6.56], "Si66": [2.95, 9.13, 10.43], "Si67": [10.32, 6.74, 5.67], "Si68": [6.73, 0.32, 6.06], "Si69": [2.07, 5.41, 6.33], "Si70": [3.76, 9.37, 2.68], "Si71": [5.75, 5.49, 5.22], "Si72": [10.85, 1.45, 8.01], "Si73": [4.27, 3.53, 5.05], "Si74": [6.41, 1.53, 9.67], "Si75": [9.79, 2.87, 1.7], "Si76": [5.62, 3.99, 7.84], "Si77": [1.17, 6.35, 0.41], "Si78": [3.48, 2.45, 9.13], "Si79": [1.11, 10.22, 2.11], "Si80": [9.62, 10.22, 3.07], "Si81": [3.46, 5.54, 9.41], "Si82": [9.39, 6.96, 10.65], "Si83": [1.24, 7.14, 8.8], "Si84": [5.44, 9.52, 8.44], "Si85": [6.53, 6.42, 9.26], "Si86": [8.01, 6.3, 3.68], "Si87": [8.48, 1.75, 4.43], "Si88": [5.54, 5.07, 2.37], "Si89": [2.92, 1.78, 3.28], "Si90": [7.44, 4.7, 0.83], "Si91": [7.69, 8.43, 1.91], "Si92": [6.12, 8.46, 4.52], "Si93": [4.84, 7.47, 0.77], "Si94": [11.19, 2.34, 3.77], "Si95": [7.95, 5.44, 6.74], "Si96": [9.18, 2.37, 10.31], "Si97": [10.43, 7.3, 2.68], "Si98": [4.79, 2.54, 1.08], "Si99": [10.35, 3.78, 6.24], "Si100": [3.87, 6.66, 3.83], "Si101": [8.17, 2.56, 7.61], "Si102": [7.41, 8.99, 9.97], "Si103": [7.93, 8.29, 7.11], "Si104": [7.45, 1.14, 1.7], "Si105": [10.16, 9.35, 8.9], "Si106": [2.25, 8.09, 5.03], "Si107": [3.48, 10.44, 7.3], "Si108": [5.49, 0.96, 3.66], "Si109": [2.04, 2.47, 6.17], "Si110": [0.99, 1.05, 10.33], "Si111": [9.46, 0.06, 6.2], "P112": [1.88, 3.47, 0.88]}}, "gap_in_hse06_ev": 3.91, "gap_in_r2scan_ev": 3.02, "levels": [{"charges": "+1/0", "above_valence_edge_in_hse06_ev": 2.61, "below_conduction_edge_in_hse06_ev": 1.3, "above_valence_edge_in_r2scan_ev": 1.85}, {"charges": "0/−1", "above_valence_edge_in_hse06_ev": 2.03, "below_conduction_edge_in_hse06_ev": 1.88, "above_valence_edge_in_r2scan_ev": 1.48}, {"charges": "+1/−1", "above_valence_edge_in_hse06_ev": 2.32, "below_conduction_edge_in_hse06_ev": 1.59, "above_valence_edge_in_r2scan_ev": 1.66}], "vertical_levels": [{"from_charge": "0", "to_charge": "+1", "above_valence_edge_in_hse06_ev": 0.08, "below_conduction_edge_in_hse06_ev": 3.83}, {"from_charge": "0", "to_charge": "−1", "above_valence_edge_in_hse06_ev": 2.98, "below_conduction_edge_in_hse06_ev": 0.93}], "u_by_charge_in_hse06_ev": {"0": -0.58}, "states_in_hse06": [{"charge": "+1", "unpaired_electrons": 0, "lowest_of_the_charges_tried_at_fermi_levels": "below 2.32 eV", "formation_energy_in_r2scan_ev": 1.72, "correction_included_in_hse06_ev": 0.22, "bonds_of_the_added_P": "N at 1.66, N at 1.69, N at 1.70, N at 1.72 Å", "unpaired_electrons_tried_in_either_method": [0], "starts": {"HSE06": 1, "r²SCAN": 7}, "largest_force_ev_per_angstrom": 0.039}, {"charge": "0", "unpaired_electrons": 1, "carriers": "on or beside the defect", "formation_energy_in_r2scan_ev": 3.56, "bonds_of_the_added_P": "N at 1.68, N at 1.74, N at 1.75 Å", "atoms_with_most_spin": [{"atom": "N36", "spin": 0.46, "from_the_added_atom_angstrom": 2.5, "bonds": "Si at 1.68, Si at 1.71 Å"}, {"atom": "P112", "spin": 0.3}], "unpaired_electrons_tried_in_either_method": [1], "starts": {"HSE06": 1, "r²SCAN": 14}, "largest_force_ev_per_angstrom": 0.021, "relaxed_positions_of_atoms_that_moved_over_0.15_angstrom": {"N21": [9.83, 2.7, 4.99], "N36": [0.08, 3.69, 2.44], "Si75": [9.71, 2.93, 1.81], "P112": [1.93, 3.45, 0.71]}}, {"charge": "−1", "unpaired_electrons": 0, "carriers": "on or beside the defect", "lowest_of_the_charges_tried_at_fermi_levels": "above 2.32 eV", "formation_energy_in_r2scan_ev": 5.05, "correction_included_in_hse06_ev": 0.2, "bonds_of_the_added_P": "N at 1.71, N at 1.76, N at 1.82 Å", "unpaired_electrons_tried_in_either_method": [0, 2], "starts": {"HSE06": 1, "r²SCAN": 17}, "largest_force_ev_per_angstrom": 0.005, "relaxed_positions_of_atoms_that_moved_over_0.15_angstrom": {"N13": [10.23, 1.81, 0.6], "N21": [9.8, 2.55, 5.15], "N33": [2.18, 2.41, 10.01], "N36": [-0.16, 3.77, 2.65], "N64": [8.11, 1.14, 6.66], "Si75": [9.7, 2.98, 1.88], "Si94": [11.04, 2.38, 3.9], "P112": [1.89, 3.46, 0.67]}}]}